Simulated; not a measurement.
{"formula": "Ba2TiOF6", "space_group": "Cc", "property": "refractive index and optical absorption", "method": {"name": "r²SCAN by independent particles, moved to HSE06's gap, without excitons, local fields, phonons or spin–orbit coupling", "program": "dft", "known_error": "In our tests on 54 crystals with direct gaps over 1.2 eV, it missed the refractive index measured below the gap by 3% on average, while Abbe numbers were about a quarter too high, and absorption near the edge was often only half the measured."}, "notes": ["The onsets share the error of HSE06's gap. In our tests on 35 oxides of early transition metals to which it gave over 4 eV, HSE06's gap was always wider than the measured one, mostly an edge of absorption, by 1.0 eV on average.", "The remaining notes are on the crystal's structure and ground state.", "In a wide-gap oxide of Ti, V, Nb, Ta, Mo or W, the gap in r²SCAN is typically 0 to 15% below the measured edge of absorption, by our tests."], "structure": {"cell": {"a": 11.412, "b": 9.306, "c": 7.224, "beta": 126.72}, "sites": [["Ba", "4a", 0, 0.1204, 0], ["Ba", "4a", 0.2027, 0.3264, 0.6549], ["Ti", "4a", 0.3765, 0.0062, 0.5687], ["O", "4a", 0.372, 0.0629, 0.7931], ["F", "4a", 0.0016, 0.1457, 0.3716], ["F", "4a", 0.0582, 0.4053, 0.177], ["F", "4a", 0.1871, 0.0863, 0.8901], ["F", "4a", 0.2814, 0.1824, 0.3908], ["F", "4a", 0.3164, 0.4585, 0.0477], ["F", "4a", 0.4768, 0.1688, 0.2085]], "relaxed_in": "r²SCAN", "starting_structure": "a measured one from the Crystallography Open Database"}, "values": {"refractive_index_at_long_wavelengths": 1.65, "electronic_permittivity": 2.72, "refractive_index_at_589_nm": 1.67, "refractive_index_at_589_nm_by_polarisation": {"perpendicular to the bc plane": 1.61, "along b": 1.62, "along c": 1.77}, "birefringence_at_long_wavelengths": 0.141, "birefringence_at_589_nm": 0.157, "abbe_number": 48, "onset_of_direct_absorption_at_1_per_μm_eV": 5.89, "onset_above_band_gap_eV": 0.03, "onset_of_direct_absorption_at_10_per_μm_eV": 5.99, "direct_absorption_at_589_nm_per_μm": 0, "efficiency_of_an_ideal_solar_cell_0.5_μm_thick_by_direct_absorption_percent": 0.0}, "ground_state": {"method": "r²SCAN", "program": "dft", "energy_above_hull_meV_per_atom": 7, "magnetic_order": "none"}, "notes_on_the_results": {"notes": ["Every transition is moved up by 1.41 eV, which makes the least direct gap 5.86 eV, as in HSE06. That is also its band gap.", "The transition across r²SCAN's least direct gap, at Γ, is weak: its Kane energy 2|p|²/m is 0.02 eV, as a mean over polarisations. The first transition at that point whose mean Kane energy is 1 eV or more lies 0.27 eV higher.", "The polarisations' onsets lie close together: their spread, from where one reaches 1 per μm to where all do, is 0.07 eV.", "Up to 13 eV, the mean ε₂, smoothed, has peaks of 2.6 at 6.3 eV, 1.7 at 8.1 eV, 1.8 at 8.7 eV and 3.2 at 11.1 eV."]}, "run_times": {"this_property": ["HSE06 single point with band energies (20 atoms, 18 k-points, bands at 2 k-points): 84 s on 16 vCPUs (Intel Xeon).", "r²SCAN single point with independent-particle optics, 2 runs (20 atoms, 60 k-points): 31 s (1 k-point for the optics, 67 empty bands) and 10 min (94 empty bands) on 4 vCPUs (AMD EPYC).", "Together these used 66 vCPU-minutes."]}}